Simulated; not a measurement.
{"formula": "AgAl3As2Se2", "space_group": "P-4m2", "property": "vacancy", "of": {"defect": "Ag vacancy", "charge": 0}, "method": {"name": "r²SCAN supercell, relaxed in a fixed cell", "program": "dft", "known_error": "In 25 pure metals the vacancy's energy was 0.3 eV from the measured one on average and up to 1.1 eV off, and five vacancies other than O's in compounds with a gap were 0.2 to 1.1 eV too low; no alloy or metallic compound was checked, and of magnetic compounds only two oxides, whose O vacancies were 0.3 and 0.9 eV too high."}, "notes": ["It is in a supercell of 64 atoms that repeats every 11.3 Å.", "In the compound the chemical potential of Ag is at most its element's, and wherever it is lower, the vacancy costs less by as much.", "This functional tends to spread holes that may really be localised, with a distortion and a deep level, and no starting structure was made to localise a single one.", "Only the neutral defect was calculated, though in a crystal with a gap a charged one may cost less.", "The remaining notes are on the crystal's structure and ground state.", "r²SCAN puts Cu's and Ag's filled d levels too high, so such a compound's gap is typically 0.6 to 1.1 eV too narrow, and can close."], "caution": "Some of these results are doubtful; see the notes after them.", "structure": {"cell": {"a": 3.989, "c": 11.963}, "sites": [["Ag", "1a", 0, 0, 0], ["Al", "1d", 0, 0, 0.5], ["Al", "2f", 0.5, 0.5, 0.2622], ["As", "2g", 0, 0.5, 0.3806], ["Se", "2g", 0, 0.5, 0.8536]], "relaxed_in": "r²SCAN", "starting_structure": "a calculated one, made by putting other elements into a structure from the Materials Project or the Crystallography Open Database and relaxing it with the learned potential PET-OMat"}, "values": {"formation_energy_with_its_atom_put_in_its_element_eV": 0.59, "the_same_with_no_atom_moved_eV": 0.84, "element_as": "fcc Ag (space group Fm-3m)", "change_of_net_moment_muB": null}, "ground_state": {"method": "r²SCAN", "program": "dft", "energy_above_hull_meV_per_atom": 18, "magnetic_order": "none"}, "notes_on_the_results": {"notes": ["Relaxing moves the nearest atoms: 4 Se by 0.16 Å inwards.", "It has no moment in this cell, where both spins share an odd number of electrons equally, though a lone vacancy would have at least one unpaired. The crystal's gap in r²SCAN is 1.66 eV, and the vacancy leaves 1.0 holes in the valence band or near it. Electrons or holes crowd the band of so small a cell, and an estimate of that, 0.06 eV, has been taken off the energy.", "A learned potential (PET-OMat) gave DFT its first guess, and found no other low minimum by pushing the atoms around this vacancy."]}, "run_times": {"this_property": ["The learned potential PET-OMat, relaxations of a supercell with a vacancy (63 atoms, 1 defect position): 34 s on 16 vCPUs (AMD EPYC).", "r²SCAN relaxation in a fixed cell, 2 runs (4 k-points): 12 s (63 atoms, 5 steps) and 22 s (64 atoms, 4 steps) on 16 vCPUs.", "r²SCAN single point, 3 runs (63 atoms): from 15 s (4 k-points, spin-polarised) to 44 s (3×3×3 k-mesh) on 16 vCPUs, summing to 76 s.", "r²SCAN single point, 2 runs: 12 s (8 atoms, 216 k-points) and 40 s (63 atoms, 4 k-points) on 4 vCPUs (Intel Xeon).", "r²SCAN single point (8 atoms, 32 k-points): 8 s on 4 vCPUs (Intel Xeon 6975P-C).", "Together these used 42 vCPU-minutes.", "Its runs, timed or not, include those on the perfect crystal, but not any shared ones behind its element's energy."]}}